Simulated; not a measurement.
{"formula": "Ti2TaFe3", "space_group": "P4/mmm", "property": "electric field gradients and quadrupole couplings", "method": {"name": "r²SCAN", "program": "dft", "known_error": "In our tests on 74 crystals, none a known magnet or with a U, 83 quadrupole couplings lay typically 10% from the measured ones, but small ones can be far off, and in four salts with nearly degenerate d orbitals Fe's Mössbauer splittings were mostly 1.6 to 3 times too large."}, "notes": ["The gradients are for atoms at rest. Vzz is the tensor's principal value of largest size. A coupling is the size of eQVzz/h, for the isotope's tabulated quadrupole moment Q (Stone, IAEA, INDC(NDS)-0833, 2021). A site's number counts its element's sites in the structure's order.", "Spin–orbit coupling is left out, which can move the gradients at and beside Ta. In our tests it moved some heavy elements' by next to nothing, and Bi's in Bi₂Se₃ by over half.", "The gradients are those of the magnetic state, whose order, uneven filling of the orbitals or slight distortion can give a site a gradient or an asymmetry that the structure's symmetry forbids. Where it makes a site's atoms differ, the largest is given. An NQR line leaves out the hyperfine field of that order, which would split it.", "The remaining notes are on the crystal's structure and ground state.", "r²SCAN puts the magnetic metals Cr, Fe and Co too low in energy beside many of their compounds, so one that has been made can seem unstable, most of all where that element is among its competing phases.", "r²SCAN can give a metal moments that are too large, or that the real one lacks, and can choose the wrong order."], "caution": "Some of these results are doubtful; see the notes after them.", "values": {"sites": {"Ti": {"Vzz_1e21_V_per_m2": 0.09, "asymmetry": 0.0, "Vzz_axis": "along c", "isotope": "49Ti", "quadrupole_coupling_size_MHz": 0.555, "highest_NQR_line_MHz": 0.119}, "Ta": {"Vzz_1e21_V_per_m2": 7.9, "asymmetry": 0.0, "isotope": "181Ta", "quadrupole_coupling_size_MHz": 606, "highest_NQR_line_MHz": 130}, "Fe1": {"Vzz_1e21_V_per_m2": null}, "Fe2": {"Vzz_1e21_V_per_m2": -0.42, "asymmetry": 0.0}}}, "structure": {"cell": {"a": 3.02, "c": 8.897}, "sites": [["Ti", "2g", 0, 0, 0.3373], ["Ta", "1a", 0, 0, 0], ["Fe", "1d", 0.5, 0.5, 0.5], ["Fe", "2h", 0.5, 0.5, 0.1673]], "relaxed_in": "r²SCAN", "starting_structure": "a calculated one from the Alexandria database"}, "ground_state": {"method": "r²SCAN", "program": "dft", "energy_above_hull_meV_per_atom": 31, "magnetic_order": "antiferromagnetic", "kind_of_order_is_decided_in_this_method": false}, "notes_on_the_results": {"notes": ["In 10²¹ V/m², Vzz comes out as −0.03 (asymmetry 0.00) at Fe1. That isn't given as a value, since it changes much with the k-points.", "At Ti, a coarser mesh of k-points changes the gradient by 14%.", "At Ta and Fe2, a coarser mesh of k-points may change the gradient by up to a quarter, or by 0.04 × 10²¹ V/m² where it is small.", "The remaining notes are on the crystal's structure and ground state.", "The magnetic order is undecided, since the lowest states are too close to rank with confidence."]}, "run_times": {"this_property": ["r²SCAN single point with electric field gradients, 2 runs (12 atoms, spin-polarised): 44 s (512 k-points) and 72 s (1,156 k-points) on 16 vCPUs (AMD EPYC)."]}}